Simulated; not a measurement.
{"subject": "Diffusion of one Ag adatom on Cu(110) under 1.5% of biaxial compression", "series": ["Adatoms on Cu(110) under 1.5% of biaxial compression, in which the adatom changes", "Ag adatoms on Cu(110), under strain, in which the biaxial strain changes"], "substrate": "The cell has Cu₈₄ and one adatom, in 9.92 × 10.52 Å at 90°, and is 23.1 Å high. It was cut from the fcc crystal (a = 3.561 Å in r²SCAN+rVV10), with close-packed rows along x, and its lowest 36 atoms are held. The clean slab was relaxed in each semilocal method, also from one random shake, which found nothing lower by over 0.02 eV. No other reconstruction was tried, whatever the real face does.", "method": {"r²SCAN+rVV10": "Plane-wave PAW in the DFT code, with a cutoff of 450 eV (the middle of a smooth one), 3 × 3 k-points centred on Γ, Gaussian smearing of 0.15 eV extrapolated to zero, and a dipole correction. Sites and saddles were run without spin, unless a test of each found a lower magnetic state. Each site and saddle is converged to 0.03 eV/Å on DFT's own forces, and each saddle's DFT curvature along its path is negative or nearly zero, unless a doubt says otherwise. Forces had an SCF tolerance of 1e-6 eV an atom, which is looser than the default. Each energy had the default, and the program's search for lower electronic states.", "PBEsol": "Converged in the same way at its own lattice constant (+0.1%), with a cutoff of 420 eV. Its points began at r²SCAN+rVV10's, and it had no search of its own for other sites or paths.", "RPBE": "Converged in the same way at its own lattice constant (+3.2%), with a cutoff of 420 eV. Its points began at r²SCAN+rVV10's, and it had no search of its own for other sites or paths.", "search": "The learned potential PET-MAD-S v1.6.0, corrected to this case's 18 r²SCAN+rVV10 points, proposed the structures. From 6 unlike places it found 1 site and traced 2 paths between sites, and 2 exchanges with one surface atom, of which DFT followed the lowest if it came within about 0.6 eV of the hops. Every energy here is DFT's, but which sites a saddle joins, and the stability of each point in other directions, rest on that corrected potential.", "left_out": "The energies have no zero-point or thermal part, and no spin–orbit coupling. The cell is neutral, and the surface has no defects but those named."}, "known_errors": ["No measurement on a strained, capped, alloyed or partly covered metal was compared. Against 87 measured barriers on flat faces, mostly of metals, r²SCAN+rVV10's median error is 26% (0.08 eV), more often too high than too low, which misses our mark of 20%. Between cases that share an adatom or a substrate and differ by over 0.1 eV, it has the right order in 169 of 186 pairs, with a mean error of 47% of the mean difference. The measurements have errors too, and those of different laboratories sometimes differ severalfold. On the 67 that all three have, the median errors are 25% in r²SCAN+rVV10, 26% in PBEsol and 19% in RPBE.", "Against 26 measured adsorption energies of metal atoms, nearly all on metals, r²SCAN+rVV10's median error is 26% (0.53 eV; always guessing the measured median gives 15%), and it binds too strongly in 21. That misses our mark of 10%.", "A harder search from other starts, begun on another potential, was made for 24 random cases of this sort. It changed none of 31 barriers by over 0.03 eV, and 2 more had a value in only one of the searches. Rearranged structures are only met by chance, and it met one over 0.1 eV below the usual search's lowest in 1 of those cases. In one its lowest site was 1.6 eV (20%) higher.", "In 15 random cases on flat metals, two more layers with a finer k-mesh and more vacuum changed barriers by a mean of 0.01 eV (2% of their mean size) and at most 0.03 eV, and adsorption energies by a mean of 0.04 eV (1% or less of their mean size) and at most 0.14 eV. In 1 case the larger cell gave no barrier. In one more the two cells' lowest sites were unlike structures, 2.8 eV apart.", "In 11 random cases on flat metals, a wider cell changed barriers by a mean of 0.01 eV (3% of their mean size) and at most 0.07 eV, and adsorption energies by a mean of 0.04 eV (1% of their mean size) and at most 0.11 eV. In one more the two cells' lowest sites were unlike structures, 1.1 eV apart."], "meanings": "An adsorption energy is from the clean slab and the free atom, and is negative where the atom binds. A barrier for hopping is the highest saddle on the lowest route that was found from the adatom's lowest site to a copy of it, less that site's energy. A structure counts as rearranged, and not as a site, if an atom of the slab has left its place, or if the adatom lies over 2 Å below where it would touch the slab from above (by covalent radii). In an exchange the adatom takes a surface atom's place, and that atom becomes the adatom. Its barrier also counts from the lowest site.", "energies_eV": {"barrier for hopping, in the easiest direction": {"r²SCAN+rVV10": 0.287, "PBEsol": 0.303, "RPBE": 0.238}, "barrier for hopping, in any other direction": {"r²SCAN+rVV10": 1.002, "PBEsol": 1.025, "RPBE": 0.718}, "barrier for exchange with a surface atom": {"r²SCAN+rVV10": 0.383, "PBEsol": 0.39, "RPBE": 0.348}, "adsorption energy": {"r²SCAN+rVV10": -3.028, "PBEsol": -2.977, "RPBE": -2.051}}, "agreement_between_methods": ["The barrier for hopping spans 0.065 eV among these 3 methods, or 24% of their mean size.", "The adsorption energy spans 0.977 eV among these 3 methods, or 36% of their mean size.", "Of the easiest hop and exchange, the easiest hop is lower in r²SCAN+rVV10, PBEsol and RPBE.", "They agree on the sign of each energy that more than one of them gives."], "rates_per_second": {"about": "At 25, 100, 250 and 400 °C, for crossing one copy of that saddle from the site that its barrier counts from, by transition-state theory with no tunnelling or recrossing. Every method takes r²SCAN+rVV10's prefactors, which treat the adatom alone, on a held slab, as a quantum harmonic oscillator. The prefactors haven't been checked against measurements, and an error of 0.1 eV in a barrier changes a rate 49-fold at 25 °C and 5.6-fold at 400 °C.", "hopping, in the easiest direction": {"prefactor": "1.7e12, 1.7e12, 1.7e12, 1.7e12 (from vibrations of 2.0, 3.3 and 3.8 THz at the site, and 3.7 and 3.9 THz across the saddle)", "r²SCAN+rVV10": "2.4e7, 2.3e8, 3.0e9, 1.2e10", "PBEsol": "1.3e7, 1.4e8, 2.1e9, 9.3e9", "RPBE": "1.6e8, 1.1e9, 8.8e9, 2.9e10", "fastest_over_slowest": "13, 7.5, 4.2, 3.1"}, "hopping, in any other direction": {"prefactor": "2.9e12, 2.9e12, 2.9e12, 2.9e12 (from vibrations of 2.0, 3.3 and 3.8 THz at the site, and 2.1 and 4.0 THz across the saddle)", "r²SCAN+rVV10": "3.4e-5, 8.6e-2, 6.5e2, 9.2e4", "PBEsol": "1.4e-5, 4.2e-2, 3.9e2, 6.2e4", "RPBE": "2.1e0, 5.9e2, 3.5e5, 1.2e7", "fastest_over_slowest": "1.5e5, 1.4e4, 9.1e2, 2.0e2"}, "exchange with a surface atom": {"prefactor": "1.7e12, 1.7e12, 1.7e12, 1.7e12 (assumed to be that for hopping in the easiest direction, so these rates may be tenfold off or more)", "r²SCAN+rVV10": "5.8e5, 1.2e7, 3.5e8, 2.3e9", "PBEsol": "4.4e5, 9.3e6, 3.0e8, 2.1e9", "RPBE": "2.3e6, 3.4e7, 7.7e8, 4.3e9", "fastest_over_slowest": "5.1, 3.7, 2.5, 2.1"}}, "routes_in_r²SCAN+rVV10": {"barrier for hopping, in the easiest direction": "The route runs along the close-packed rows. On the corrected potential the route has 1 move, of 2.5 Å, and advances by (2.5, 0.0) Å.", "barrier for hopping, in any other direction": "The route runs across the close-packed rows. On the corrected potential the route has 1 move, of 3.5 Å, and advances by (0.0, 3.5) Å.", "barrier for exchange with a surface atom": "On the corrected potential the Cu atom that is pushed out ends 4.5 Å from where the adatom was, across the close-packed rows."}, "sites_and_saddles_in_r²SCAN+rVV10": {"lowest site": {"place": "a hollow of the trough", "nearest_neighbours_A": "1 Cu at 2.59, 4 Cu at 2.60", "height_over_the_clean_slab's_outermost_atom_A": 1.41, "most_displaced_atom_of_the_slab": "Cu, by 0.07 Å", "adatom's_Bader_charge_e": -0.07, "adatom's_Hirshfeld_moment_muB": 0.0, "change_in_the_work_function_eV": -0.15, "atoms_around_the_adatom_A": "Ag 0.00 0.00 0.00; Cu 0.00 0.00 -2.59; Cu -1.25 1.81 -1.39; Cu 1.25 1.81 -1.39; Cu -1.25 -1.81 -1.39; Cu 1.25 -1.81 -1.39; Cu -2.48 0.00 -2.55; Cu 2.48 0.00 -2.55"}, "saddle of the hop in the easiest direction": {"energy_over_the_lowest_site_eV": 0.287, "place": "a long bridge, in the trough", "nearest_neighbours_A": "2 Cu at 2.45, 2 Cu at 2.78", "height_over_the_clean_slab's_outermost_atom_A": 1.42, "most_displaced_atom_of_the_slab": "Cu, by 0.23 Å", "adatom's_Bader_charge_e": -0.02, "adatom's_Hirshfeld_moment_muB": 0.0, "change_in_the_work_function_eV": -0.18, "adatom's_rough_share_of_the_motion_along_the_path": 0.95, "atoms_around_the_adatom_A": "Ag 0.00 0.00 0.00; Cu 0.00 1.98 -1.45; Cu 0.00 -1.98 -1.45; Cu -1.22 0.00 -2.50; Cu 1.22 0.00 -2.50; Cu 2.46 1.79 -1.38; Cu 2.46 -1.79 -1.38; Cu -2.46 -1.79 -1.38; Cu -2.46 1.79 -1.38"}, "saddle of the hop in another direction": {"energy_over_the_lowest_site_eV": 1.002, "place": "a short bridge, on a row", "nearest_neighbours_A": "2 Cu at 2.48", "height_over_the_clean_slab's_outermost_atom_A": 2.16, "most_displaced_atom_of_the_slab": "Cu, by 0.02 Å", "adatom's_Bader_charge_e": -0.05, "adatom's_Hirshfeld_moment_muB": 0.0, "change_in_the_work_function_eV": -0.22, "adatom's_rough_share_of_the_motion_along_the_path": 0.97, "atoms_around_the_adatom_A": "Ag 0.00 0.00 0.00; Cu 1.25 0.02 -2.14; Cu -1.25 0.02 -2.14; Cu 0.00 -1.74 -3.32; Cu 0.00 1.77 -3.32; Cu 1.24 -3.48 -2.15; Cu -1.24 -3.48 -2.15; Cu 3.72 0.02 -2.15; Cu -3.72 0.02 -2.15; Cu 1.24 3.52 -2.15; Cu -1.24 3.52 -2.15"}, "saddle of the exchange": {"energy_over_the_lowest_site_eV": 0.383, "nearest_neighbours_A": "1 Cu at 2.54, 1 Cu at 2.55, 1 Cu at 2.57, 1 Cu at 2.67, 1 Cu at 2.71, 1 Cu at 2.74", "height_over_the_clean_slab's_outermost_atom_A": 0.81, "most_displaced_atom_of_the_slab": "Cu, by 1.95 Å, with its neighbours 1 Cu at 2.31, 1 Cu at 2.36, 1 Cu at 2.48, 1 Ag at 2.54, 1 Cu at 2.70, 1 Cu at 2.74 Å", "adatom's_Bader_charge_e": -0.1, "adatom's_Hirshfeld_moment_muB": 0.0, "change_in_the_work_function_eV": -0.03, "adatom's_rough_share_of_the_motion_along_the_path": 0.31, "atoms_around_the_adatom_A": "Ag 0.00 0.00 0.00; Cu -0.72 -2.43 0.13; Cu 1.23 0.90 -2.05; Cu -1.28 0.89 -2.04; Cu 2.43 -0.82 -0.76; Cu -2.45 -0.89 -0.77; Cu -0.03 2.62 -0.80; Cu 1.15 -2.58 -1.86; Cu -0.04 -0.86 -3.28; Cu -1.29 -2.63 -2.10; Cu 2.45 2.60 -0.80; Cu -2.50 2.61 -0.80; Cu 2.43 -0.89 -3.26"}, "end of the exchange": {"nearest_neighbours_A": "1 Cu at 2.56, 2 Cu at 2.58, 1 Cu at 2.60, 1 Cu at 2.62, 1 Cu at 2.68, 1 Cu at 2.73, 1 Cu at 2.82", "height_over_the_clean_slab's_outermost_atom_A": 0.37, "most_displaced_atom_of_the_slab": "Cu, by 2.64 Å, with its neighbours 1 Cu at 2.35, 1 Cu at 2.36, 1 Cu at 2.43, 1 Cu at 2.49, 1 Ag at 2.58 Å", "place": "in the place of the atom that it pushed out", "adatom's_Bader_charge_e": -0.09, "adatom's_Hirshfeld_moment_muB": 0.0, "change_in_the_work_function_eV": -0.06, "atoms_around_the_adatom_A": "Ag 0.00 0.00 0.00; Cu 2.53 -0.08 -0.37; Cu -1.53 -1.92 0.79; Cu -2.56 -0.03 -0.33; Cu 1.23 1.67 -1.56; Cu -1.27 1.68 -1.57; Cu 1.23 -1.84 -1.52; Cu -1.27 -1.84 -1.56; Cu -0.02 -0.09 -2.82; Cu -0.02 3.39 -0.37; Cu -0.06 -3.60 -0.31; Cu 2.46 -0.10 -2.84; Cu -2.51 -0.09 -2.84"}}, "clean_surface": {"work_function_eV": {"r²SCAN+rVV10": 4.38, "PBEsol": 4.43, "RPBE": 4.14}, "top_layer's_d_band_centre_from_the_Fermi_level_eV": {"r²SCAN+rVV10": {"Cu": -2.48}}}, "free_atom": {"moment_muB": {"r²SCAN+rVV10": 1.0, "PBEsol": 1.0, "RPBE": 1.0}}, "run_times": ["r²SCAN+rVV10 relaxation of a bulk metal in the DFT code (1 atoms): 8 s on 8 vCPUs (AMD EPYC).", "r²SCAN+rVV10 relaxation of a clean slab (84 atoms): 403 s on 16 vCPUs (AMD EPYC).", "search for sites and paths on the learned potential PET-MAD-S v1.6.0 (85 atoms): 323 s on 8 vCPUs (AMD EPYC).", "r²SCAN+rVV10 single points that steer the search in the DFT code, 2 runs (85 atoms): 15 to 16 s each on one H100.", "search for sites and paths on the learned potential PET-MAD-S v1.6.0, corrected to the DFT points so far, 2 runs (85 atoms): 257 to 416 s each on 8 vCPUs (AMD EPYC).", "r²SCAN+rVV10 points that settle a minimum, and its search for lower states, in the DFT code, 2 runs (85 atoms): 37 to 48 s each on one H100.", "r²SCAN+rVV10 points that settle a saddle, and its search for lower states, in the DFT code, 4 runs (85 atoms): 41 to 72 s each on one H100.", "r²SCAN+rVV10 single point of a clean slab, with the search for lower states, in the DFT code (84 atoms): 498 s on 16 vCPUs (AMD EPYC).", "r²SCAN+rVV10 states of a free atom in the DFT code (1 atoms): 28 s on 8 vCPUs (AMD EPYC).", "r²SCAN+rVV10 single points for the adatom's vibrations in the DFT code, 3 runs (85 atoms): 22 to 32 s each on one H100.", "PBEsol relaxation of a bulk metal in the DFT code (1 atoms): 7 s on 8 vCPUs (AMD EPYC).", "PBEsol relaxation of a clean slab, 2 runs (84 atoms): 37 to 321 s each on 16 vCPUs (AMD EPYC).", "PBEsol single point of a clean slab, with the search for lower states, in the DFT code (84 atoms): 442 s on 16 vCPUs (Intel Xeon).", "PBEsol states of a free atom in the DFT code (1 atoms): 9 s on 8 vCPUs (AMD EPYC).", "PBEsol points that settle a minimum, and its search for lower states, in the DFT code (85 atoms): 44 s on one H100.", "PBEsol points that settle a saddle, and its search for lower states, in the DFT code, 4 runs (85 atoms): 39 to 86 s each on one H100.", "RPBE relaxation of a bulk metal in the DFT code (1 atoms): 6 s on 8 vCPUs (AMD EPYC).", "RPBE relaxation of a clean slab, 2 runs (84 atoms): 31 to 713 s each on 16 vCPUs (AMD EPYC, Intel Xeon).", "RPBE single point of a clean slab, with the search for lower states, in the DFT code (84 atoms): 441 s on 16 vCPUs (Intel Xeon).", "RPBE states of a free atom in the DFT code (1 atoms): 10 s on 8 vCPUs (AMD EPYC).", "RPBE points that settle a minimum, and its search for lower states, in the DFT code (85 atoms): 32 s on one H100.", "RPBE points that settle a saddle, and its search for lower states, in the DFT code, 4 runs (85 atoms): 29 to 44 s each on one H100."]}